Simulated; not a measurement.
{"formula": "HfVSn", "space_group": "P4/nmm", "property": "relaxed structure and formation energy", "method": {"name": "r²SCAN", "program": "dft", "known_error": "On magnetic metals in our tests, it missed measured formation enthalpies by 0.08 eV per atom and volumes by 2% on average. Its competing phases and elements may have used any of our builds. Put on one zero, their energies agreed within 0.13 meV per atom in nine of ten, but about one magnetic run in fifty ended in another state."}, "notes": ["A learned potential took the relaxation's first steps, and DFT finished it. No distortion of lower symmetry was looked for, except any that an order of spins or orbitals brings, so the crystal may be unstable against one.", "The values with spin–orbit coupling rest on a further run, with no atom moved and the spins started along c. All the others leave it out.", "The hull is built from a list of measured and predicted phases of these elements, in the same method. Most of those were relaxed by a learned potential and then loosely by DFT, which in a few left the potential's cell as it was.", "In our tests the cohesive energies of 22 transition metals missed by 0.4 eV per atom on average, and a compound carries its elements' errors in proportion.", "The states at the Fermi level are averaged over about 0.1 eV.", "The formation energy is relative to hcp Hf, bcc V and grey Sn.", "Our list of phases has no other structure of this formula, so none was compared.", "r²SCAN puts grey tin, the reference for Sn, about 0.1 eV per atom too far below white tin, the metal (against the real difference in Mehl et al., arXiv:2010.07168). So a metal's formation energy can be about 0.1 eV too high for each Sn atom, as our fit to measured intermetallics also finds, with a wide scatter. That changes its energy above the hull only where elemental Sn is a competing phase.", "r²SCAN's large moments on V made several metals' volumes over 5% too large in our tests."], "caution": "Some of these results are doubtful; see the notes after them.", "structure": {"origin_choice": 2, "cell": {"a": 3.899, "c": 7.695}, "sites": [["Hf", "2c", 0.25, 0.25, 0.3677], ["V", "2a", 0.75, 0.25, 0], ["Sn", "2c", 0.25, 0.25, 0.7464]], "relaxed_in": "r²SCAN", "before_relaxation": {"source": "a calculated one from the Alexandria database", "space_group": "P4/nmm", "origin_choice": 2, "cell": {"a": 3.873, "c": 7.729}, "sites": [["Hf", "2c", 0.25, 0.25, 0.3683], ["V", "2a", 0.75, 0.25, 0], ["Sn", "2c", 0.25, 0.25, 0.7498]]}}, "values": {"formation_energy_eV_per_atom": -0.273, "energy_above_hull_meV_per_atom": 78, "cohesive_energy_eV_per_atom": 5.04, "band_gap_eV": 0.0, "states_at_fermi_level_per_eV_per_atom": 0.48, "unenhanced_sommerfeld_coefficient_mJ_per_K2_per_mol_of_atoms": 1.12, "density_g_per_cm3": 9.89, "volume_Å3_per_atom": 19.49, "magnetic_order": "antiferromagnetic", "kind_of_order_is_decided_in_this_method": true, "net_moment_μB_per_formula_unit": 0.0, "formation_energy_with_spin_orbit_eV_per_atom": -0.276, "band_gap_with_spin_orbit_eV": 0.0, "states_at_fermi_level_with_spin_orbit_per_eV_per_atom": 0.47, "dimensions_of_bonding": 3, "is_polar": false, "nearest_neighbours_Å": {"V–Sn": 2.76, "V–V": 2.76, "Hf–Sn": 2.89}, "neighbours": {"Hf": "5 Sn (4 at 2.89 and 1 at 2.91 Å), 4 Hf at 3.43 Å and 4 V at 3.44 Å", "V": "4 V at 2.76 Å, 4 Sn at 2.76 Å and 4 Hf at 3.44 Å", "Sn": "4 V at 2.76 Å and 5 Hf (4 at 2.89 and 1 at 2.91 Å)"}, "shortest_distances_of_other_pairs_Å": {"Sn–Sn": 3.9}, "lowest_mixture_of_other_formulas": [{"formula": "HfV2Sn", "space_group": "Fm-3m", "share_of_atoms": 0.58, "formation_energy_eV_per_atom": -0.328, "structure_is_from": "our own calculations"}, {"formula": "Hf5Sn4", "space_group": "P6_3/mcm", "share_of_atoms": 0.326, "formation_energy_eV_per_atom": -0.436, "structure_is_from": "the Materials Project"}, {"formula": "HfV6Sn6", "space_group": "P6/mmm", "share_of_atoms": 0.094, "formation_energy_eV_per_atom": -0.202, "structure_is_by_analogy": true}], "energy_above_that_mixture_meV_per_atom": 78}, "notes_on_the_results": {"notes": ["In a separate calculation of its elastic constants at 0 K, a strain lowered the structure's energy, so it came out mechanically unstable. These values are for it undistorted.", "The relaxed crystal is itself among the listed phases, one built by analogy with a form of HfVGe.", "Only some starts reach its moments, and DFT often gives such a metal moments that the real one lacks, so this one's may not be real."]}, "run_times": {"relaxation_and_ground_state": ["The learned potential PET-OMat, first guess at the structure, which DFT may not use (6 atoms): 7 s on 4 vCPUs (AMD EPYC).", "r²SCAN single point, 15 runs: from 6 s (6 atoms, 300 k-points, light settings) to 53 s (12 atoms, 196 k-points, spin-polarised, light settings) on 4 vCPUs (Intel Xeon), summing to 6.4 min.", "r²SCAN single point, 4 runs (spin-polarised): from 21 s (12 atoms, 192 k-points, light settings) to 34 s (12 atoms, 392 k-points) on 16 vCPUs (Intel Xeon), summing to 1.9 min.", "r²SCAN relaxation, 2 runs (6 atoms, 384 k-points): 36 s (6 steps) and 38 s (5 steps) on 4 vCPUs (Intel Xeon).", "r²SCAN relaxation (12 atoms, 196 k-points, spin-polarised, 5 steps): 32 s on 16 vCPUs (Intel Xeon).", "r²SCAN single point with band energies (12 atoms, 392 k-points, bands at 111 k-points, spin-polarised): 50 s on 16 vCPUs (Intel Xeon).", "r²SCAN single point with density of states (12 atoms, 98 k-points, 784-point k-mesh for the density of states, spin-polarised): 28 s on 16 vCPUs (Intel Xeon).", "r²SCAN+SOC single point with density of states (12 atoms, 98 k-points, 784-point k-mesh for the density of states): 1.8 min on 16 vCPUs (Intel Xeon).", "Together these used 2.0 vCPU-hours."]}}